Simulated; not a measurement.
{"series": "Films of MgAuSn (space group F-43m) with diffuse faces", "what_changes": "the face and the current's direction", "about": "These values are gathered from the members' own records, and the series may have further members that aren't given here. A pair of members is compared in the methods that have both. The methods disagree on it if two put it in opposite orders, each by more than any stated margin, and it's otherwise too close to tell if one is within that margin. Signs are counted likewise. A percentage is null where the mean size is within the margin. Agreement between methods doesn't show that they're right.", "quantities": [{"quantity": "the resistivity at 10 nm and 295 K, in µΩ cm", "methods_and_checks": ["Plane-wave PAW DFT, on perfect crystals, each at its functional's own 0 K lattice. Each film or square line is a flawless single crystal at 295 K, with the bulk's bands, and with walls that are assumed to scatter every electron diffusely. Grain boundaries, liners, surface states and confinement are left out, so the narrowest widths only show that model's limit. It's solved in the relaxation-time approximation, in which each state takes the transport time of the nearest patch of the Fermi surface in the bulk's full Boltzmann solution for scattering by phonons. A mean is over 192 evenly spread orientations, as for long grains in series. This model passed its lab check on elemental metals' films. With diffuse faces the main method differed from 16 measured rises in resistivity of thin single-crystal films, of 6 elemental metals and nearly all from one laboratory, by 39% on average (12 too low), where our limit for passing is 50%, and gave about half of the one magnet's. It differed from 12 less certain values by a factor of 1.5 on average. An earlier study of this model missed a stricter limit on more films. Lines are unchecked. No compound has a firm check. The indices count a conventional cell whose a, b and c are 6.44, 6.44 and 6.44 Å."], "members": [{"member": "(001), with the current along [110]", "r²SCAN": 13.3, "PBEsol": 13.1, "RPBE": 15.4, "r²SCAN with spin–orbit coupling": 14.1}, {"member": "(001), with the current at right angles to [110]", "r²SCAN": 13.3, "PBEsol": 13.1, "RPBE": 15.4, "r²SCAN with spin–orbit coupling": 14.1}, {"member": "(110), with the current along [1-10]", "r²SCAN": 11.9, "PBEsol": 12.0, "RPBE": 14.8, "r²SCAN with spin–orbit coupling": 13.9}, {"member": "(110), with the current at right angles to [1-10]", "r²SCAN": 12.4, "PBEsol": 12.2, "RPBE": 14.7, "r²SCAN with spin–orbit coupling": 13.4}, {"member": "(111), with the current along [10-1]", "r²SCAN": 13.8, "PBEsol": 13.7, "RPBE": 16.3, "r²SCAN with spin–orbit coupling": 15.7}, {"member": "(111), with the current at right angles to [10-1]", "r²SCAN": 13.8, "PBEsol": 13.7, "RPBE": 16.3, "r²SCAN with spin–orbit coupling": 15.7}], "agreement": {"margin": 0.1, "all methods": {"on_each_member's_sign": {"agree": 6, "disagree": 0}, "on_each_pair's_order": {"agree": 12, "disagree": 1, "too_close_to_tell": 2}}, "PBEsol against r²SCAN": {"on_each_member's_sign": {"agree": 6, "disagree": 0}, "on_each_pair's_order": {"agree": 13, "disagree": 0, "too_close_to_tell": 2}, "mean_difference": -0.117, "mean_absolute_difference_as_percent_of_the_mean_size": 1.1, "mean_absolute_difference_in_changes_between_members_as_percent_of_their_mean_size": 13.9}, "RPBE against r²SCAN": {"on_each_member's_sign": {"agree": 6, "disagree": 0}, "on_each_pair's_order": {"agree": 12, "disagree": 0, "too_close_to_tell": 3}, "mean_difference": 2.4, "mean_absolute_difference_as_percent_of_the_mean_size": 18.3, "mean_absolute_difference_in_changes_between_members_as_percent_of_their_mean_size": 39.4}, "r²SCAN with spin–orbit coupling against r²SCAN": {"on_each_member's_sign": {"agree": 6, "disagree": 0}, "on_each_pair's_order": {"agree": 12, "disagree": 1, "too_close_to_tell": 2}, "mean_difference": 1.4, "mean_absolute_difference_as_percent_of_the_mean_size": 10.7, "mean_absolute_difference_in_changes_between_members_as_percent_of_their_mean_size": 74.5}}}]}